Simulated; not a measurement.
{"formula": "TlBaSBr", "space_group": "R3m", "property": "one free layer's structure and bands, and the energy to peel it off the crystal", "method": {"name": "r²SCAN+rVV10", "program": "dft", "known_error": "In our tests its exfoliation energies lay within the wide scatter of measurements for three crystals and 35% under the one measurement for a fourth, the gaps of 11 monolayers were on average a fifth narrower than tunnelling spectra give on a substrate (which itself narrows them), and the ionisation energies of three dichalcogenides were within 0.15 eV of the usual values on a substrate, so that with the narrow gaps their affinities came out 0.4 to 0.6 eV too large, while wide-gap BN's ionisation energy was 1.5 eV too small."}, "notes": ["A layer's two faces differ, and the crystal's layers all point one way, so the free layer's energy includes that of the field across it, which the crystal lacks.", "Here k is in the reciprocal vectors of the layer's cell.", "The layer is polar, so its ionisation energies and affinities are for its lower face and then its upper one, by the heights in its structure.", "The layer's values leave out spin–orbit coupling, which can narrow a gap by up to about 1 eV, and move its edges, where they have Tl states.", "The layer was relaxed with about 14 Å of vacuum between its images, keeping its symmetry, and wasn't tested for distortions or unstable vibrations. Its cell is converged to about 0.3% by its stress, with any steps made between relaxations in fixed cells.", "The space group and the ground state are the bulk crystal's, as are the sizes of the errors in the later notes, though their warnings about the method hold for the layer too.", "The remaining notes are on the crystal's structure and ground state.", "Without spin–orbit coupling, the gap in r²SCAN+rVV10 of a halide of Tl or Pb is typically about 10% too narrow.", "With spin–orbit coupling a gap in r²SCAN+rVV10 is usually too narrow, so it needn't be nearer the real one than the gap without."], "caution": "Some of these results are doubtful; see the notes after them.", "values": {"exfoliation_energy_meV_per_Å2": 23.1, "exfoliation_energy_meV_per_atom": 102, "exfoliation_energy_without_relaxing_the_layer_meV_per_Å2": 30.6, "exfoliation_energy_from_a_better_stacking_meV_per_Å2": 24.6, "layer_band_gap_eV": 2.92, "layer_gap_is_direct": null, "layer_least_direct_gap_eV": 2.94, "layer_least_direct_gap_at": "Γ", "layer_ionisation_energy_eV": [7.15, 5.05], "layer_electron_affinity_eV": [4.23, 2.12], "layer_step_in_vacuum_level_eV": 2.1, "layer_magnetic_order": "none", "layer_thickness_between_outermost_nuclei_Å": 5.17, "layer_strain_when_freed_percent": -0.3, "layer_spacing_in_the_crystal_Å": 7.92, "shortest_contact_between_layers_Å": 3.68}, "structure": {"free_layer": {"layer_group_in_its_standard_setting": "p3m1", "cell": {"a": 4.505, "b": 4.505, "gamma": 120.0}, "columns": ["element", "x", "y", "height_Å"], "atoms": [["Tl", 0.0, 0.0, 2.584], ["Ba", 0.3333, 0.6667, -0.789], ["S", 0.6667, 0.3333, 1.023], ["Br", 0.0, 0.0, -2.584]], "relaxed_in": "r²SCAN+rVV10"}, "bulk_crystal": {"cell": {"a": 4.519, "c": 23.769}, "sites": [["Tl", "3a", 0, 0, 0], ["Ba", "3a", 0, 0, 0.1921], ["S", "3a", 0, 0, 0.5944], ["Br", "3a", 0, 0, 0.776]], "relaxed_in": "r²SCAN+rVV10", "starting_structure": "a calculated one from the Alexandria database"}}, "ground_state": {"method": "r²SCAN+rVV10", "program": "dft", "energy_above_hull_meV_per_atom": 63, "magnetic_order": "none"}, "notes_on_the_results": {"notes": ["By an estimate from runs of rigid layers, the crystal would gain 1.5 meV/Å² by sliding its layers to another stacking.", "The layer's gap comes out indirect, with its valence top at a point near k = (0.07, 0.04) and its conduction bottom at Γ, but by under 0.1 eV, too little for the method to settle.", "The layer's gap in HSE06 isn't given, since that is set up only for a layer with a gap of its own whose two faces' vacuum levels differ by under 0.5 eV.", "In the DFT code's r²SCAN+rVV10, with no dipole correction, the layer's gap is 2.85 eV with spin–orbit coupling and 3.01 eV without. Without the dipole correction, the field of the layer's images can move both these results, so neither can be set against the 2.92 eV that it has with that correction.", "The gap with spin–orbit coupling isn't given as a value, since its run lacks a dipole correction.", "The shortest contact between the crystal's layers is Tl–Br, which may be partly a chemical bond, unlike those in the van der Waals crystals of our tests."]}, "run_times": {"this_property": ["r²SCAN+rVV10 single point, 7 runs (4 atoms): from 5 s to 19 s (both of those: 100 k-points) on 4 vCPUs (Intel Xeon), summing to 68 s.", "r²SCAN+rVV10 relaxation in a fixed cell, 3 runs (4 atoms, 25 k-points, cell with vacuum): from 12 s (6 steps) to 22 s (5 steps) on 4 vCPUs (Intel Xeon), summing to 50 s.", "r²SCAN+rVV10 single point with band energies, 4 runs (4 atoms, 25 k-points, cell with vacuum): from 13 s (bands at 19 k-points) to 25 s (bands at 50 k-points) on 4 vCPUs (Intel Xeon), summing to 75 s.", "r²SCAN+rVV10+SOC single point with band energies (4 atoms, 25 k-points, bands at 10 k-points, cell with vacuum): 21 s on 4 vCPUs (Intel Xeon).", "r²SCAN+rVV10+SOC single point with band energies (4 atoms, 25 k-points, with a search for the band edges over many further k-points, cell with vacuum): 9 s on 16 vCPUs (Intel Xeon).", "Together these used 17 vCPU-minutes."]}}